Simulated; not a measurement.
{"formula": "Zr2SbP", "space_group": "P6_3/mmc", "property": "Mössbauer parameters", "of": {"nucleus": "121Sb"}, "method": {"name": "r²SCAN", "program": "dft", "known_error": "In our tests its isomer shifts missed 16 measured ones by 0.5 mm/s on average, and its quadrupole couplings missed 83 measured ones of various elements, three of them Sb's, by 10% in the median."}, "notes": ["The parameters are for atoms at rest. The coupling is eQVzz, for a tabulated quadrupole moment Q of −543 mb (Stone, IAEA, INDC(NDS)-0833, 2021).", "The isomer shift is against InSb, from the density at the nucleus by a straight line that is fitted to measured shifts. In our tests that line put InSb itself at +0.47 mm/s, and not at zero. How well it ranks similar crystals hasn't been tested.", "Spin–orbit coupling is left out, which can move the gradients at and beside Sb. In our tests it moved some heavy elements' by next to nothing, and Bi's in Bi₂Se₃ by over half."], "values": {"sites": {"Sb": {"isomer_shift_mm_per_s": 1.29, "quadrupole_coupling_mm_per_s": 2.2, "Vzz_1e21_V_per_m2": -5.01, "asymmetry": 0, "Vzz_axis": "along c"}}}, "structure": {"cell": {"a": 3.843, "c": 13.326}, "sites": [["Zr", "4f", "1/3", "2/3", 0.6029], ["Sb", "2c", "1/3", "2/3", 0.25], ["P", "2a", 0, 0, 0]], "relaxed_in": "r²SCAN", "starting_structure": "a calculated one from the Materials Project"}, "ground_state": {"method": "r²SCAN", "program": "dft", "energy_above_hull_meV_per_atom": 0, "magnetic_order": "none"}, "notes_on_the_results": {"notes": ["By Löwdin's projections, Sb's valence shell holds 1.55 s and 3.74 p electrons, of which the p orbital along the axis of Vzz holds 1.29 electrons, and the two across it 1.22 each on average. These counts move charge from anions to cations, so they compare only between sites with like neighbours, and to about 0.03 electron. So small an imbalance says little about the gradient. In a few test crystals an s electron was worth about −19 mm/s of shift, and a p electron +1."]}, "run_times": {"this_property": ["r²SCAN single point with electric field gradients (8 atoms, 3,087 k-points): 12 s on 16 vCPUs (AMD EPYC).", "r²SCAN single point with electric field gradients (8 atoms, 1,445 k-points): 11 s on 4 vCPUs (AMD EPYC).", "r²SCAN single point (8 atoms, 676 k-points): 7 s on 4 vCPUs (AMD EPYC).", "Together these used 4.4 vCPU-minutes."]}}